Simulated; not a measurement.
{"material": "amorphous Ge₃₇Te₅₆Se₇", "nominal_atomic_percent": {"Ge": 37.0, "Se": 7.0, "Te": 56.0}, "how_its_cells_were_made": "A learned potential (a NEP) cooled 6 melts of about 100 atoms (starting temperature 1200 K) at 0.7 K/ps, under 0.3 GPa, and another, PET-MAD, annealed them. VASP, in r²SCAN+rVV10 without spin, then relaxed each glass's atoms and volume at 0 K. The melts were cooled under a load, which was chosen to bring six trial glasses near their measured densities. So fast a quench leaves more disorder than a real glass has, and the composition may really crystallise or unmix.", "cell": "Number 5 of 6. One cell's values scatter about the glass's.", "atoms_in_the_cell": {"Ge": 37, "Se": 7, "Te": 56}, "structure": {"method": "A learned potential's quench, last relaxed in r²SCAN+rVV10 by our DFT code.", "cubic_cell_side_angstrom": 14.772, "positions_angstrom": {"Ge": [[0.1, 5.91, 14.54], [11.06, 14.39, 7.3], [6.32, 9.12, 8.71], [2.21, 11.05, 3.52], [7.57, 14.37, 2.28], [7.54, 1.53, 14.61], [12.71, 9.13, 0.33], [13.71, 12.41, 3.78], [12.99, 6.45, 5.09], [6.86, 8.6, 4.08], [10.48, 13.91, 4.06], [11.25, 5.55, 1.44], [4.94, 10.66, 14.13], [12.3, 10.31, 11.91], [0.41, 6.98, 3.68], [0.17, 9.82, 6.19], [4.03, 11.83, 7.24], [4.01, 5.71, 12.0], [5.48, 2.06, 8.77], [9.08, 7.92, 6.59], [1.31, 2.78, 4.1], [0.21, 1.33, 11.35], [8.84, 1.65, 9.81], [14.33, 0.16, 1.73], [5.7, 10.47, 2.88], [6.8, 7.93, 11.38], [3.92, 10.82, 10.68], [11.95, 2.9, 7.51], [14.52, 6.48, 7.15], [1.03, 2.91, 7.39], [7.61, 4.77, 2.55], [12.66, 0.29, 10.6], [0.79, 4.64, 10.94], [0.71, 12.44, 12.27], [7.43, 13.02, 0.21], [6.57, 13.38, 9.16], [10.83, 14.36, 0.58]], "Se": [[13.35, 0.11, 3.88], [5.18, 7.42, 13.15], [10.83, 7.84, 1.28], [1.84, 6.66, 11.61], [9.34, 1.21, 1.79], [12.7, 0.91, 0.04], [6.09, 0.13, 7.34]], "Te": [[3.76, 3.65, 13.63], [9.25, 7.71, 12.67], [6.69, 1.4, 11.23], [4.69, 5.38, 9.55], [13.25, 7.97, 12.64], [11.14, 12.2, 1.96], [14.59, 8.67, 8.5], [2.68, 5.54, 0.63], [2.18, 5.38, 6.79], [7.88, 3.3, 7.95], [2.59, 5.15, 3.81], [14.27, 3.43, 12.87], [6.85, 11.37, 7.26], [11.33, 12.19, 5.98], [5.49, 1.22, 1.84], [0.38, 12.42, 9.67], [11.13, 2.72, 10.48], [2.23, 8.6, 5.03], [9.37, 9.31, 8.84], [2.32, 2.64, 10.12], [6.45, 7.32, 6.39], [10.76, 5.96, 7.1], [1.35, 2.05, 1.59], [10.42, 6.91, 9.95], [13.82, 3.47, 5.27], [5.0, 13.44, 14.19], [3.73, 9.41, 1.57], [7.63, 4.28, 14.65], [0.77, 12.62, 1.63], [9.57, 13.93, 9.42], [6.47, 10.68, 11.39], [4.47, 12.37, 4.13], [2.36, 10.38, 12.76], [7.48, 5.53, 9.8], [12.93, 9.19, 4.66], [7.84, 13.2, 4.48], [13.67, 4.96, 9.15], [13.42, 0.63, 8.0], [9.35, 13.79, 13.26], [9.78, 10.44, 12.79], [6.16, 3.03, 3.89], [0.95, 12.29, 5.92], [3.65, 13.23, 9.75], [3.47, 9.36, 8.57], [9.96, 4.67, 3.54], [9.36, 9.26, 4.4], [12.44, 11.48, 9.56], [6.34, 6.99, 2.07], [13.57, 4.5, 1.73], [13.28, 12.07, 13.53], [10.08, 1.58, 5.95], [7.58, 10.49, 0.91], [10.35, 4.17, 14.11], [1.61, 14.72, 13.12], [2.78, 1.48, 5.78], [0.4, 8.2, 1.28]]}}, "density": {"method": "The volume that VASP's r²SCAN+rVV10 gave after the learned potential's quench.", "known_error": "It was about 4% under the measured density in 32 chalcogenide glasses and films.", "g_per_cm3": 5.35}, "thermal_conductivity": {"method": "Calculated by the harmonic theory of Allen and Feldman, in r²SCAN+rVV10 without spin, by our plane-wave PAW DFT code. That relaxed the cell's atoms again at its volume, to 0.003 eV/Å, and found its force constants by perturbation theory, at 300 eV and Γ. They were interpolated to 4×4×4 wavevectors. The long-ranged forces of the Born charges are left out in this cell, where the filled and empty levels at that k-point, which may be a defect's, lie within 0.5 eV, and the levels there are smeared by 0.05 eV. A mode's diffusivity sums its couplings to the others by the heat flux, and we gave that sum's delta function a Gaussian's standard deviation of 0.3 meV, which is four spacings of the lower half of the modes. The modes have Bose–Einstein statistics, and the structure is frozen at every temperature. Anharmonicity, the long free paths of sound waves, any electrons' heat and a film's interfaces are left out.", "known_error": "It usually reads low, and it failed its check on changes. For about 35 chalcogenide glasses and films at room temperature, it gave a median of about 0.75 of the measured value, and 0.6 to 1.15 for eight in ten. Most bulk selenides read about 0.7, as did Ge₂Sb₂Te₅, the best-measured film, while one laboratory's films and two Te-rich glasses mostly read high. It followed the changes among bulk Ge–Ga–Se glasses, but among like tellurides it did worse than assuming none. Other temperatures are unchecked, and many such glasses soften or crystallise below 600 K.", "at_300_k_w_per_m_k": 0.134, "along_x_y_and_z_at_300_k_w_per_m_k": [0.14, 0.134, 0.128], "by_temperature_w_per_m_k": {"100 K": 0.126, "150 K": 0.131, "200 K": 0.133, "250 K": 0.133, "300 K": 0.134, "400 K": 0.135, "500 K": 0.135, "600 K": 0.135}}, "run_times": ["r²SCAN+rVV10 relaxation, perturbation theory and Allen–Feldman sums in our DFT code (100 atoms): 1,172 s on 16 vCPUs (AMD EPYC)."]}